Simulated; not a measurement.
{"formula": "Ba2GeBr6", "space_group": "P2_1/c", "property": "band gap", "method": {"name": "HSE06, without phonons or spin–orbit coupling, but for the values that name the coupling", "program": "dft", "known_error": "In our tests on 31 oxides and halides of Zn, Cd, Ga, In, Ge, Sn or Sb, HSE06's gap was nearly always narrower than the measured one, by 0.55 eV on average."}, "notes": ["Coordinates of k are in the reciprocal axes of the conventional cell."], "values": {"band_gap_eV": 3.83, "gap_type": "indirect", "valence_top_at": "Γ", "conduction_bottom_at": "zone-boundary point k = (0.5, 0, 0)", "least_direct_gap_eV": 3.93, "least_direct_gap_at": "Γ", "band_gap_with_spin_orbit_eV": 3.81}, "structure": {"cell": {"a": 6.889, "b": 8.454, "c": 12.114, "beta": 123.19}, "sites": [["Ba", "4e", 0.2892, 0.1102, 0.7429], ["Ge", "2a", 0, 0, 0], ["Br", "4e", 0.1648, 0.0246, 0.2652], ["Br", "4e", 0.2067, 0.6981, 0.0526], ["Br", "4e", 0.3919, 0.1689, 0.0524]], "relaxed_in": "r²SCAN+rVV10", "starting_structure": "a calculated one from the Alexandria database"}, "ground_state": {"method": "r²SCAN+rVV10", "program": "dft", "energy_above_hull_meV_per_atom": 12, "band_gap_eV": 3.26, "magnetic_order": "none"}, "notes_on_the_results": {"notes": ["The gap with spin–orbit coupling is HSE06's, less the 0.02 eV that the coupling takes from the gap in r²SCAN on this structure."]}, "run_times": {"this_property": ["HSE06 single point with band energies (18 atoms, 12 k-points, bands at 6 k-points): 31 s on 16 vCPUs (Intel Xeon).", "r²SCAN single point (18 atoms, 24 k-points): 26 s on 4 vCPUs (Intel Xeon).", "r²SCAN single point (18 atoms, 72 k-points): 16 s on 16 vCPUs (Intel Xeon).", "r²SCAN single point with band energies, 2 runs (18 atoms, 24 k-points): 12 s (bands at 20 k-points) and 16 s (bands at 54 k-points) on 16 vCPUs (Intel Xeon).", "r²SCAN+SOC single point with band energies (18 atoms, 24 k-points, with a search for the band edges over many further k-points): 43 s on 16 vCPUs (Intel Xeon).", "Together these used 33 vCPU-minutes.", "Of these, the runs added for a study of the band edges with spin–orbit coupling (methods run: r²SCAN, r²SCAN+SOC) used 25 vCPU-minutes.", "A calculation may also rest on runs that weren't added for it."]}}